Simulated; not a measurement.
{"formula": "SrIrO4", "space_group": "Pbcm", "property": "surface energy and work function", "of": {"face": "(0 0 1)", "terminations": ["O, with IrO at 0.50 Å beneath it as cut", "SrO, with O at 1.34 Å beneath it as cut"]}, "method": {"name": "r²SCAN on a slab", "program": "dft", "known_error": "In our r²SCAN tests on four faces of Fe and Ni, work functions were 0.25 to 1.0 eV too low, and Fe's mean surface energy matched measurement; other magnets' are untested."}, "notes": ["The slab was started in the crystal's magnetic order, and no other was tried at the face.", "The surface stress is rough: in our test on one face of a metal, it went from 0.8 to 1.9 N/m with the mesh and the thickness.", "The moments are sizes, for each element's outermost atoms, however deep those lie. Each is within a sphere whose radius is about 0.4 of its atom's shortest bond, so a change in that bond at the face changes the value by that alone.", "The cut breaks 19.5 Sr–O (2.49 to 2.75 Å) and 4.9 Ir–O (1.96 Å) bonds per nm², for the two new faces together.", "The slab's two sides differ, so its energy and stress are their means, and any pair of numbers is in the order of the terminations.", "The slab is bare and stoichiometric. A learned potential (PET-OMat) chose its cut and starting positions, from which r²SCAN relaxed it, with its middle held. A reconstruction may have been missed, and no other thickness was tried.", "The values leave out spin–orbit coupling.", "The remaining notes are on the crystal's structure and ground state.", "A non-collinear magnetic order, of which none was calculated, may be lower.", "The ground state's band edges weren't searched for again with spin–orbit coupling, so its gap with that may be too wide. The ground state's two gaps alone don't show whether spin–orbit coupling has inverted the bands.", "Without a U, r²SCAN can turn an insulating oxide or halide with moments into a metal.", "The magnetic orders were compared without spin–orbit coupling, which is strong on Ir, and can change which is lowest.", "r²SCAN can give a metal moments that are too large, or that the real one lacks, and can choose the wrong order."], "caution": "Some of these results are doubtful; see the notes after them.", "structure": {"cell": {"a": 5.573, "b": 7.346, "c": 7.357}, "sites": [["Sr", "4d", 0.4783, 0.1868, 0.25], ["Ir", "4a", 0, 0, 0], ["O", "4c", 0.1391, 0.25, 0], ["O", "4d", 0.1157, 0.5266, 0.25], ["O", "8e", 0.3032, 0.5806, 0.5684]], "relaxed_in": "r²SCAN", "starting_structure": "a guess, made by putting other elements into another crystal's structure, and relaxing or resizing it with learned potentials", "slab": {"atoms": 96, "thickness_A": 14.7, "surface_cell": {"a": 7.35, "b": 11.15, "gamma": 90.0}}}, "values": {"mean_surface_energy_J_per_m2": 0.95, "work_function_eV": [6.85, 3.1], "mean_tensile_surface_stress_averaged_over_directions_N_per_m": -0.1, "outer_atoms_move_out_from_slab_middle_A": [{"O": 0.87}, {"Sr": -0.32, "O": -0.03}], "moment_within_spheres_of_topmost_atoms_μB": [{"O": 0.23, "Ir": 0.2}, {"O": 0.31, "Ir": 0.97}], "their_moment_within_spheres_in_the_crystal_μB": [{"O": 0.38, "Ir": 0.85}, {"O": 0.0, "Ir": 0.85}]}, "ground_state": {"method": "r²SCAN", "program": "dft", "energy_above_hull_meV_per_atom": 13, "magnetic_order": "antiferromagnetic"}, "notes_on_the_results": {"notes": ["Relaxing moves O atoms by up to 1.3 Å, so the values are of a face that has rearranged, and may no longer end as it was cut.", "Another cut of this face gives 0.81 J/m².", "The remaining notes are on the crystal's structure and ground state.", "Against the structure on which the magnetic orders were first compared, the lowest one's relaxation strains the crystal by up to 1.5%."]}, "run_times": {"this_property": ["The learned potential PET-OMat, first guess at the structure, which DFT may not use (48 atoms): 10 s on 4 vCPUs (AMD EPYC).", "The learned potential PET-OMat, screening and relaxations of candidate slabs, 4 runs: from 3.4 min (at most 96 atoms, 1 face) to 21 min (at most 200 atoms, 7 faces) on 16 vCPUs, summing to 42 min.", "r²SCAN relaxation in a fixed cell, 5 runs (96 atoms, spin-polarised, cell with vacuum): from 5.4 min (20 k-points, 7 steps) to 41 min (20 k-points, 18 steps) on 16 vCPUs, summing to 68 min.", "r²SCAN single point, 8 runs (spin-polarised): from 89 s (48 atoms, 360 k-points) to 33 min (96 atoms, 40 k-points, cell with vacuum) on 16 vCPUs (AMD EPYC), summing to 70 min.", "r²SCAN single point with band energies, 2 runs (96 atoms, 40 k-points, spin-polarised, cell with vacuum): 8.7 min (bands at 17 k-points) and 11 min (bands at 14 k-points) on 16 vCPUs (AMD EPYC).", "Together these used 53 vCPU-hours.", "These runs were for 5 cuts of its faces together."]}}